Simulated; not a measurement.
{"formula": "Co2PuI8", "space_group": "P-1", "property": "Bader charges", "method": {"name": "r²SCAN+U+rVV10 (U = 2.3 eV on Co), with Bader's analysis of the density", "program": "our DFT code", "known_error": "In our tests on over 100 crystals, our DFT code's and VASP's mean charges of an element differed by 0.01 e in the median, and by about 0.3 e at most, in perchlorates, where our DFT code's match a calculation with all the electrons."}, "notes": ["Sites are numbered by element in the order of the structure's list, and are given only where an element's atoms differ by 0.05 e or more.", "A Bader charge is not an oxidation state: in a salt it's usually smaller, and in an alloy it also counts how the atoms share the space.", "Our own script averages the atoms' charges, and gives any maximum of the density on a bond between two like atoms of a non-metal or metalloid to those atoms.", "Electrons between the atoms, as in an electride, count as an atom's unless the density has a maximum there.", "The values leave out spin–orbit coupling.", "The remaining notes are on the crystal's structure and ground state.", "A partly filled 5f shell has several states in r²SCAN, and a calculation can end in one that is up to 0.1 eV per atom above the lowest, with another gap and another ranking of the magnetic orders. An order of the 5f electrons can distort a crystal far more here than it really does: in our tests it strained a cubic one by 3.5%.", "r²SCAN puts the filled 5f levels of plutonium too high and the empty ones too low, which can close a gap, and then makes its magnetic order unreliable.", "r²SCAN+U+rVV10 can choose the wrong magnetic order, or give one to a crystal that really has none."], "caution": "The crystal's structure or ground state is in some doubt; see the notes after the results.", "values": {"mean_charges_e": {"Co": 0.85, "Pu": 1.79, "I": -0.44}, "charges_of_unlike_sites_e": {"I1": -0.46, "I2": -0.43, "I3": -0.46, "I4": -0.4}, "mean_basin_volumes_Å3": {"Co": 15.2, "Pu": 21.4, "I": 47.1}}, "structure": {"cell": {"a": 6.911, "b": 7.3, "c": 8.518, "alpha": 89.6, "beta": 88.89, "gamma": 88.81}, "sites": [["Co", "2i", 0.3755, 0.1682, 0.2552], ["Pu", "1a", 0, 0, 0], ["I", "2i", 0.245, 0.8268, 0.7374], ["I", "2i", 0.2462, 0.8309, 0.2539], ["I", "2i", 0.2574, 0.3307, 0.9946], ["I", "2i", 0.2582, 0.3395, 0.4959]], "relaxed_in": "r²SCAN+U+rVV10 (U = 2.3 eV on Co)", "starting_structure": "a calculated one from the Alexandria database"}, "ground_state": {"method": "r²SCAN+U+rVV10", "program": "our DFT code", "energy_above_hull_meV_per_atom": 72, "magnetic_order": "ferromagnetic", "kind_of_order_is_decided_in_this_method": false}, "notes_on_the_results": {"notes": ["The remaining notes are on the crystal's structure and ground state.", "The crystal's relaxation moved far from the starting structure.", "The crystal's relaxation began in space group C2/m with 11 atoms in the primitive cell, and didn't keep that symmetry.", "The ground state's moments on plutonium are the spins alone, without the orbital moments that spin–orbit coupling brings. The real moments on plutonium, and their order, may be quite different, or they may vanish.", "The magnetic order is undecided, since no other order was obtained on this structure.", "The crystal comes out as a metal with its U, which suits insulators: a U favours moments, and an order of charges or orbitals that would open a gap can be missed."]}, "run_times": {"this_property": ["Our DFT code, r²SCAN+U+rVV10 single point with Bader charges (11 atoms, 180 k-points, spin-polarised): 8.2 min on 16 vCPUs (Intel Xeon)."]}}